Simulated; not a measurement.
{"formula": "CuPdGaO4", "space_group": "Imma", "property": "relaxed structure and formation energy", "method": {"name": "r²SCAN", "program": "dft", "known_error": "On oxides and halides in our tests, it missed measured formation enthalpies by 0.07 eV per atom and volumes by 1% on average. Its competing phases and elements may have used any of our builds. Put on one zero, their energies agreed within 0.13 meV per atom in nine of ten, but about one magnetic run in fifty ended in another state."}, "notes": ["A learned potential took the relaxation's first steps, and DFT finished it. No distortion of lower symmetry was looked for, except any that an order of spins or orbitals brings, so the crystal may be unstable against one.", "The hull is built from a list of measured and predicted phases of these elements, in the same method. Most of those were relaxed by a learned potential and then loosely by DFT, which in a few left the potential's cell as it was.", "In our tests the cohesive energies of 22 transition metals missed by 0.4 eV per atom on average, and a compound carries its elements' errors in proportion.", "A label such as O1 counts that element's sites, in the structure's order.", "Our list of phases has no other structure of this formula, so none was compared.", "r²SCAN binds monovalent Cu in oxides too weakly against divalent Cu and the metal, by about 0.1 eV for each Cu atom in our test against measurement. So it makes Cu₂O unstable against CuO and Cu, though the real one is stable.", "r²SCAN puts Cu's and Ag's filled d levels too high, so such a compound's gap is typically 0.8 to 1.5 eV too narrow, and can close."], "caution": "Some of these results are doubtful; see the notes after them.", "values": {"formation_energy_eV_per_atom": -1.106, "energy_above_hull_meV_per_atom": 56, "cohesive_energy_eV_per_atom": 4.28, "band_gap_eV": 0.19, "gap_is_direct": false, "least_direct_gap_eV": 0.43, "density_g_per_cm3": 6.68, "volume_Å3_per_atom": 10.78, "magnetic_order": "none", "dimensions_of_bonding": 3, "is_polar": false, "nearest_neighbours_Å": {"Cu–O": 1.98, "Ga–O": 1.99, "Pd–O": 2.04}, "neighbours": {"Cu": "4 O (2 at 1.98 and 2 at 2.02 Å) [CuO₄ tetrahedron, angles 105 to 114°]", "Pd": "6 O (2 at 2.04 and 4 at 2.05 Å) [PdO₆ octahedron, angles 83 to 97°]", "Ga": "6 O (4 at 1.99 and 2 at 2.01 Å) [GaO₆ octahedron, angles 84 to 96°]", "O1": "2 Ga at 1.99 Å, 1 Cu at 2.02 Å and 1 Pd at 2.04 Å", "O2": "1 Cu at 1.98 Å, 1 Ga at 2.01 Å and 2 Pd at 2.05 Å"}, "shortest_distances_of_other_pairs_Å": {"Ga–Ga": 2.95, "Pd–Ga": 2.99, "Pd–Pd": 3.03, "Cu–Pd": 3.48, "Cu–Ga": 3.52, "Cu–Cu": 3.59}, "lowest_mixture_of_other_formulas": [{"formula": "Ga2O3", "space_group": "C2/m", "share_of_atoms": 0.357, "formation_energy_eV_per_atom": -2.087, "structure_is_from": "the Materials Project"}, {"formula": "CuPd3O6", "space_group": "Cmmm", "share_of_atoms": 0.357, "formation_energy_eV_per_atom": -0.573, "structure_is_from": "OQMD"}, {"formula": "CuO", "space_group": "C2/c", "share_of_atoms": 0.143, "formation_energy_eV_per_atom": -0.771, "structure_is_from": "the Materials Project"}, {"formula": "CuPdO2", "space_group": "Pmna", "share_of_atoms": 0.143, "formation_energy_eV_per_atom": -0.711, "structure_is_from": "the Materials Project"}], "energy_above_that_mixture_meV_per_atom": 56}, "structure": {"cell": {"a": 5.896, "b": 6.055, "c": 8.453}, "sites": [["Cu", "4e", 0, 0.25, 0.6293], ["Pd", "4a", 0, 0, 0], ["Ga", "4c", 0.25, 0.25, 0.25], ["O", "8h", 0, 0.0301, 0.2406], ["O", "8i", 0.2332, 0.25, 0.0125]], "relaxed_in": "r²SCAN", "before_relaxation": {"source": "a calculated one from the Alexandria database", "space_group": "Imma", "cell": {"a": 5.978, "b": 6.14, "c": 8.569}, "sites": [["Cu", "4e", 0, 0.25, 0.6293], ["Pd", "4a", 0, 0, 0], ["Ga", "4c", 0.25, 0.25, 0.25], ["O", "8h", 0, 0.0297, 0.241], ["O", "8i", 0.2343, 0.25, 0.0119]]}}, "notes_on_the_results": {"notes": ["With a gap as narrow as this crystal's, r²SCAN can put the wrong valley lowest, as it does in Ge.", "Through its 4 O, Cu shares corners with 6 Pd and 6 Ga. Through its 6 O, Pd shares edges with 2 Pd and 4 Ga, and corners with 6 Cu. Through its 6 O, Ga shares edges with 4 Pd and 2 Ga, and corners with 6 Cu.", "The formation energy is relative to fcc Cu, fcc Pd (ferromagnetic in r²SCAN, unlike the real metal; the moments lower that metal by about 10 meV per Pd atom), α-Ga and O₂ molecules.", "No lower state came from starting with parallel or opposed spins.", "The band gap is indirect, from Γ to the zone-boundary point k = (0, 0, 1). The least direct gap lies at the zone-boundary point k = (0, 0, 1). Here k is in the reciprocal axes of the conventional cell."]}, "run_times": {"relaxation_and_ground_state": ["The learned potential PET-MAD, first guess at the structure, which DFT may not use (14 atoms): 11 s on 4 vCPUs (AMD EPYC).", "r²SCAN single point, 6 runs (14 atoms): from 11 s (72 k-points, light settings) to 31 s (360 k-points) on 4 vCPUs (Intel Xeon), summing to 2.2 min.", "r²SCAN relaxation (14 atoms, 5×5×5 k-mesh, 8 steps): 6 s on 16 vCPUs (AMD EPYC).", "r²SCAN single point with band energies (14 atoms, 144 k-points, bands at 153 k-points): 14 s on 16 vCPUs (Intel Xeon).", "r²SCAN single point with band energies, 2 runs (14 atoms, 144 k-points): 21 s (bands at 17 k-points) and 21 s (bands at 21 k-points) on 4 vCPUs (Intel Xeon).", "Together these used 18 vCPU-minutes."]}}